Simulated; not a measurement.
{"formula": "BaMg4Ga2", "space_group": "Cmmm", "property": "plasma frequency and Fermi velocity", "method": {"name": "r²SCAN", "program": "The DFT code and BoltzTraP2 26.3.1", "known_error": "In our tests on 28 metals, its plasma frequencies missed the measured ones by 13% in the median and were mostly too high, most of all in the magnets Fe and FeSn, at 1.7 and 2.6 times the measured."}, "notes": ["BoltzTraP2 interpolated the bands from 1454 irreducible k-points. The sums over the Fermi surface are at 300 K, without spin–orbit coupling. The plasma frequency is Drude's, unscreened. All electrons are taken to have one mean free path λ, which isn't calculated. Correlations that make electrons heavier are left out."], "values": {"plasma_frequency_eV": 4.84, "rms_fermi_velocity_1e5_m_per_s": 6.88, "resistivity_times_mean_free_path_1e-16_ohm_m2": 15.4, "lowest_plasma_frequency_eV": 4.7, "highest_plasma_frequency_eV": 5.03, "resistivity_times_mean_free_path_along_best_axis_1e-16_ohm_m2": 15.0, "resistivity_times_mean_free_path_along_worst_axis_1e-16_ohm_m2": 16.2}, "structure": {"cell": {"a": 4.699, "b": 15.766, "c": 4.713}, "sites": [["Ba", "2a", 0, 0, 0], ["Mg", "4i", 0, 0.3183, 0], ["Mg", "4j", 0, 0.1821, 0.5], ["Ga", "4j", 0, 0.416, 0.5]], "relaxed_in": "r²SCAN", "starting_structure": "a calculated one from the Alexandria database"}, "ground_state": {"method": "r²SCAN", "program": "dft", "energy_above_hull_meV_per_atom": 21, "magnetic_order": "none"}, "notes_on_the_results": {"notes": ["The plasma frequency is 5.03 eV along b, 4.77 along a and 4.70 along c, with a root mean square of 4.84. On their own k-mesh, these sums have 0.47 states per eV and atom at the Fermi level.", "The resistivity times λ is 15.0 × 10⁻¹⁶ Ω m² along b, 15.2 along a and 16.2 along c, with a harmonic mean of 15.4."]}, "run_times": {"this_property": ["r²SCAN single point with band energies (7 atoms, 280 k-points, bands at 84 k-points): 18 s on 4 vCPUs (AMD EPYC).", "r²SCAN single point with band energies, 6 runs (7 atoms, 280 k-points): from 12 s (bands at 528 k-points) to 24 s (bands at 1,454 k-points) on 16 vCPUs (AMD EPYC), summing to 91 s.", "BoltzTraP2, band interpolation and Boltzmann transport, 4 runs (7 atoms, 5 bands): from 6 s (84 irreducible k-points) to 17 s (1,454 irreducible k-points) on 4 vCPUs (AMD EPYC), summing to 42 s.", "Together these used 28 vCPU-minutes."]}}